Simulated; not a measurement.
{"formula": "BaTiO3", "space_group": "Amm2", "property": "spontaneous polarisation and its reversal", "method": {"name": "r²SCAN, by the Berry phase along a path from a relaxed non-polar structure, at 0 K", "program": "The DFT code, with our own scripts for that structure, the path, the branch and the barrier", "known_error": "In our tests on 22 ferroelectric phases, the polarisation at 0 K was typically 28% from the one measured at finite temperature and usually too high, by half or more in all five with barriers under 5 meV per atom. At worst it was 6.6 times the measured one in SrBi₂Ta₂O₉ and 3.5 times in Sn₂P₂S₆, or 1.9 and 2.3 times other published values, which we took up only after seeing those misses. No measurement tests the barrier or the field."}, "notes": ["The polarisation is the change from the reference, a non-polar structure halfway to the reversed crystal, on the one branch that the Berry phase follows over 5 points of a path from there to the crystal, which are interpolated and not relaxed. It is the charge that this route carries, and one that moves other atoms, or turns whole molecules, can give another size or the opposite sign.", "The reference was relaxed with its symmetry held, and is given with its own axes, origin and order of sites.", "The shifts of the crystal's sites run from the reference to the crystal, and are measured from the mean of the O atoms.", "The reference is the top of the path. Another route could be easier.", "The ideal field comes from the path's steepest slope of the energy against the polarisation, with the whole crystal turning over at once. Real crystals switch at far lower fields, by moving the walls between domains, if they don't break down first.", "The remaining notes are on the crystal's structure and ground state.", "The gap in r²SCAN is typically 20 to 30% too narrow, by our tests."], "structure": {"cell": {"a": 3.963, "b": 5.716, "c": 5.749}, "sites": [["Ba", "2a", 0, 0, 0], ["Ti", "2b", 0.5, 0, 0.4844], ["O", "2a", 0, 0, 0.5181], ["O", "4e", 0.5, 0.243, 0.2713]], "relaxed_in": "r²SCAN", "starting_structure": "a measured one from the Crystallography Open Database"}, "values": {"spontaneous_polarisation_μC_per_cm2": 43.6, "switching_barrier_upper_bound_meV_per_atom": 8.3, "polar_well_depth_upper_bound_meV_per_atom": 8.3, "ideal_switching_field_upper_bound_MV_per_cm": 3.6, "its_components_along_the_axes_μC_per_cm2": {"c": -43.6}, "quanta_between_branches_μC_per_cm2": {"c": 141}, "shifts_along_the_polarisation_Å": {"Ba": 0.12, "Ti": 0.21, "O1": 0.01, "O2": -0.01}, "reference_band_gap_eV": 2.17, "reference_energy_above_the_crystal_meV_per_atom": 8.3, "reference_structure": {"space_group": "Pm-3m", "cell": {"a": 3.994}, "sites": [["Ba", "1a", 0, 0, 0], ["Ti", "1b", 0.5, 0.5, 0.5], ["O", "3c", 0, 0.5, 0.5]]}}, "measured": ["Measured: spontaneous polarisation 36 μC/cm² (orthorhombic perovskite)."], "ground_state": {"method": "r²SCAN", "program": "dft", "energy_above_hull_meV_per_atom": 0, "magnetic_order": "none"}, "notes_on_the_results": {"notes": ["The path has a gap at every point that was calculated."]}, "run_times": {"this_property": ["r²SCAN relaxation (5 atoms, 128 k-points, 8 steps): 12 s on 4 vCPUs (AMD EPYC).", "r²SCAN single point (5 atoms, 686 k-points): 2 s on 4 vCPUs (AMD EPYC).", "r²SCAN single point with band energies, 2 runs (5 atoms, 128 k-points): 1 s (bands at 4 k-points) and 2 s (bands at 44 k-points) on 4 vCPUs (AMD EPYC).", "r²SCAN single point with Berry-phase polarisation, 5 runs (5 atoms, 9×9×9 k-mesh): 5 to 25 s each on 4 vCPUs (AMD EPYC), summing to 61 s.", "Together these used 5.2 vCPU-minutes."]}}